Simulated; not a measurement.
{"formula": "SrNiPdAs2", "space_group": "P4/nmm", "property": "optical response and colour of a metal", "method": {"name": "r²SCAN", "program": "dft", "known_error": "In our tests on 21 metals, its reflectance near 633 nm missed the measured one by 4 percentage points in the median, but by 19 to 28 in copper, TiN and AuAl₂, and in an earlier test by 38 in VN."}, "notes": ["The spectrum is that of independent particles, without local fields or spin–orbit coupling. The free electrons' damping isn't calculated, but taken as 0.1 eV. The transitions between bands are smeared by 0.1 eV, and their lifetimes, which would smooth peaks and dips, are left out.", "A reflectance is a flat surface's at normal incidence, and the colour is that of its mirror reflection in daylight. They and ε are means over polarisations. The film is free-standing and has that mean ε, and the sunlight is AM1.5G. The sphere is far smaller than the wavelength, and a value for a range is a mean over photon energy.", "The lowest plasmon is taken as the first energy at which ε₁ rises through zero with an ε₂ under 2, or under 5 if that zero is sharp. The strongest peak of energy loss can lie far higher. Over 8 eV ε₁ often grazes zero, so the plasmon can be many eV wide, and another zero could have counted. Its energy hasn't been tested against measurement."], "values": {"unscreened_plasma_energy_of_free_electrons_eV": 4.02, "least_unscreened_plasma_energy_over_polarisations_eV": 1.52, "polarisation_of_plasmon_and_onset": "across c", "lowest_plasmon_eV": 15.4, "interband_onset_eV": null, "reflectance_percent": {"450 nm": 31, "550 nm": 45, "633 nm": 54, "650 nm": 56}, "permittivity_at_633_nm": {"ε1": -5.1, "ε2": 7.5}, "interband_ε2": {"0.5 eV": 75, "0.75 eV": 41, "1 eV": 36, "1.25 eV": 17, "1.5 eV": 11, "2 eV": 6.8, "3 eV": 5.6, "5 eV": 7.2}, "plasmonic_quality_−ε1/ε2_at_633_nm": 0.69, "colour_CIELAB": {"L*": 73, "a*": 1, "b*": 17, "C*": 17}, "sunlight_absorbed_by_an_opaque_piece_percent": 42, "daylight_through_a_10_nm_film_percent": 50, "width_of_hyperbolic_range_eV": 0.0, "absorption_of_a_small_sphere_in_water_um2_per_um3": {"400 to 700 nm": 29, "700 to 1350 nm": 7.5}, "mean_interband_ε2_from_800_to_2500_nm": 33}, "structure": {"origin_choice": 2, "cell": {"a": 4.329, "c": 10.017}, "sites": [["Sr", "2c", 0.25, 0.25, 0.2435], ["Ni", "2a", 0.75, 0.25, 0], ["Pd", "2c", 0.25, 0.25, 0.6326], ["As", "2b", 0.75, 0.25, 0.5], ["As", "2c", 0.25, 0.25, 0.889]], "relaxed_in": "r²SCAN", "starting_structure": "a calculated one from the Open Quantum Materials Database"}, "ground_state": {"method": "r²SCAN", "program": "dft", "energy_above_hull_meV_per_atom": 58, "magnetic_order": "none"}, "notes_on_the_results": {"notes": ["The free electrons' plasma energy is 4.02 eV (4.8 across c and 1.5 along c). The plasmon is given for light polarised across c, where the crystal conducts best. That polarisation's ε₁ first rises through zero at 2.62 eV, but with an ε₂ of 5.6 that is too damped to count as a plasmon. The lowest zero that is sharp, or has little loss, is the plasmon at 15.40 eV.", "Up to 8 eV, the mean ε₂ of the transitions between bands has a local peak of 7.8 at 5.5 eV. For light polarised across c, the ε₂ of the transitions between bands is already over 1 at 0.3 eV, the lowest energy that is looked at, so no onset is given. A clear window, in which it stays under 1 just above the plasmon, is looked for only where the plasmon lies under 5 eV.", "At 633 nm, by axis, ε is −7.7 + 8.4i across c and 0.14 + 5.6i along c. Depending on the polarisation, it reflects 64% across c and 32% along c, a contrast of 32 points.", "Between 0.5 and 5 eV, a small sphere of it in water absorbs with its most prominent peak at 2.51 eV, where its cross-section for each volume is 38 μm² per μm³ and ε is −1.5 + 5.7i for the polarisation that absorbs most. By 5 eV that cross-section has risen further, to 48. The sphere's plasmon needs ε₁ near −3.5 and a small ε₂.", "From 6.45 eV to 7.23 eV, ε₁ is negative for one polarisation and positive for another, and that is the widest of several such stretches. But to count as hyperbolic it has to be larger in size than ε₂ in both, and no such range is 0.05 eV wide. Within that stretch it comes nearest at 6.92 eV, where ε is −1.2 + 6.3i across c and 0.75 + 6.3i along c."]}, "run_times": {"this_property": ["r²SCAN single point with independent-particle optics (10 atoms, 294 k-points, 147-point k-mesh for the optics, 163 bands, k·p interpolation between the k-points): 2.6 min on 4 vCPUs (Intel Xeon)."]}}